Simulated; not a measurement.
{"formula": "PH4I", "space_group": "P4/nmm", "property": "effective masses", "method": {"name": "r²SCAN+rVV10 without spin–orbit coupling or phonons, as the bare bands' conductivity masses, averaged over each edge's carriers at 300 K", "program": "The DFT code and BoltzTraP2 26.3.1", "known_error": "We have no test on crystals of molecules, whose masses depend strongly on the functional, and whose real carriers often hop as small polarons."}, "notes": ["A carrier's mass is the harmonic mean over directions.", "The distance to the next band is the least at one k-point, among the states within 0.1 eV of the edge.", "Spin–orbit coupling on its heavy atoms can change the masses markedly.", "Spin–orbit coupling splits a degenerate valence top, and can make the holes' density-of-states mass lighter.", "The remaining notes are on the crystal's structure and ground state.", "In a crystal of molecules, the gap in r²SCAN+rVV10 was typically 35 to 45% narrower than by G₀W₀ in our tests.", "With spin–orbit coupling a gap in r²SCAN+rVV10 is usually too narrow, so it needn't be nearer the real one than the gap without."], "values": {"electron_mass_mₑ": 0.53, "electron_masses_by_direction_mₑ": {"in the ab plane": 0.47, "along c": 0.72}, "electron_density_of_states_mass_mₑ": 0.85, "effective_density_of_conduction_states_at_300_K_per_cm3": 2e+19, "conduction_bottom_at": "A", "distance_to_the_next_conduction_band_eV": 0.0, "hole_mass_mₑ": 1.8, "hole_masses_by_direction_mₑ": {"in the ab plane": 1.9, "along c": 1.8}, "hole_density_of_states_mass_mₑ": 3.0, "effective_density_of_valence_states_at_300_K_per_cm3": 1.3e+20, "valence_top_at": "Γ", "distance_to_the_next_valence_band_eV": 0.0}, "structure": {"origin_choice": 2, "cell": {"a": 6.248, "c": 4.628}, "sites": [["P", "2a", 0.75, 0.25, 0], ["H", "8i", 0.25, 0.5674, 0.178], ["I", "2c", 0.25, 0.25, 0.6089]], "relaxed_in": "r²SCAN+rVV10", "starting_structure": "a calculated one from the Materials Project"}, "ground_state": {"method": "r²SCAN+rVV10", "program": "dft", "energy_above_hull_meV_per_atom": 0, "magnetic_order": "none"}, "notes_on_the_results": {"notes": ["Two bands meet at the conduction bottom, to within 5 meV.", "Two bands meet at the valence top, to within 5 meV."]}, "run_times": {"this_property": ["r²SCAN+rVV10 single point with band energies (12 atoms, 48 k-points, bands at 42 k-points): 10 s on 4 vCPUs (AMD EPYC).", "r²SCAN+rVV10 single point with band energies, 5 runs (12 atoms, 48 k-points): from 6 s (bands at 252 k-points) to 8 s (bands at 249 k-points) on 16 vCPUs (AMD EPYC), summing to 33 s.", "BoltzTraP2, band interpolation and Boltzmann transport (12 atoms, 9 bands, 734 irreducible k-points): 24 s on 4 vCPUs (AMD EPYC).", "Together these used 11 vCPU-minutes."]}}